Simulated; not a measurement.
{"formula": "Li2ScIO6", "space_group": "R3", "property": "doping limits", "method": {"name": "r²SCAN supercells of the charged native defects, at one k-point, corrected for their size, and set against HSE06's band edges", "program": "VASP 6.6.1, with our DFT code for the band edges and the permittivity, and pydefect 0.10.1 for the correction", "known_error": "Where two crystals' limits differed by 0.75 eV or more, the one with the lower value had reached the higher measured carrier density in 26 of 26 p-type pairs, mostly against three oxides, and 36 of 47 n-type ones, and in wide gaps the limits can be too hopeful by 0.7 eV or more."}, "notes": ["The limits are from vacancies of Li, Sc, I and O; the vacancy of a whole IO₆ ion; interstitial Li, Sc, I and O; the antisites O on Li, O on Sc, O on I, Li on O, Sc on O, Sc on Li, I on O, I on Li, I on Sc, Li on Sc, Li on I and Sc on I. Net charges are in brackets, with any spin. With its electrons paired, each is taken at its usual charges, or, if it has none, at growing charges of both signs, up to one that is too great for it, and beyond 4 only as far as its ions' full charges lead. Unpaired electrons are tried where one of those states has a level for them. A listed state needn't be the defect's stable one anywhere in the gap, and at a high charge may include carriers that the host traps beside it. No molecular ion was calculated as an interstitial. The supercell has 80 atoms, and its images lie 10.2 Å apart. There, at one mean-value k-point, away from Γ, VASP relaxed 173 defect structures with PBEsol, and then, with r²SCAN, each defect's best at each charge that it held. A relaxation stops, often at its first step in the second functional, once it is predicted to gain under 4 meV more in the first or 8 meV in the second, and that gain is counted. One that runs out of steps may have up to 50 meV left. The size correction (after Kumagai and Oba) uses a static permittivity of 13.2 to 19.9 by axis.", "A limit is the Fermi level at which the first of these native defects costs nothing, and says nothing of whether a dopant dissolves or is shallow. The growth may be as rich in I as the element is at 0 K, and isn't limited by the hot gas.", "The remaining notes are on the crystal's structure and ground state.", "The gap in r²SCAN is typically 20 to 30% too narrow, by our tests."], "caution": "Some of these results are doubtful; see the notes after them.", "values": {"host_band_gap_eV": 4.67, "p_type_limit_above_valence_band_eV": 1.77, "n_type_limit_below_conduction_band_eV": 1.58, "growth_for_these_limits": "the one that needs the least gas", "are_only_lower_bounds": true}, "structure": {"cell": {"a": 5.124, "c": 13.735}, "sites": [["Li", "3a", 0, 0, 0], ["Li", "3a", 0, 0, 0.4889], ["Sc", "3a", 0, 0, 0.2123], ["I", "3a", 0, 0, 0.706], ["O", "9b", 0.0116, 0.3794, 0.4465], ["O", "9b", 0.0502, 0.6836, 0.2892]], "relaxed_in": "r²SCAN", "starting_structure": "a calculated one from the Alexandria database"}, "ground_state": {"method": "r²SCAN", "program": "our DFT code", "energy_above_hull_meV_per_atom": 0, "magnetic_order": "none"}, "notes_on_the_results": {"notes": ["Aligned by the mean electrostatic potential, HSE06's valence-band top lies 0.84 eV below r²SCAN's, and its conduction-band bottom 0.44 eV above r²SCAN's, whose gap is 3.39 eV with the supercell's settings. These values leave out spin–orbit coupling, which hardly changes the ground state's gap. The chemical potentials are bounded by the crystal's competing phases, calculated in our DFT code with r²SCAN at 0 K, and by O₂ at 1000 K and 1 bar, with free energies from CODATA and the NIST-JANAF tables. Any lower form of its own formula is ignored.", "p-type limit: 1.77 eV, counted from the valence-band top into the gap. With the Fermi level there, Sc on Li (2+) costs nothing. This is with chemical potentials, counted from the elements at 0 K, of −3.51 eV for Li, −9.06 eV for Sc, −0.33 eV for I and −0.39 eV for O, in equilibrium with solid Sc₂O₃ from the Materials Project, solid Li₅IO₆ (structure by analogy) and solid LiIO₃ from the Materials Project. By these energies the crystal can't form from O₂ at 1000 K and 1 bar (−1.10 eV for O), so the growth that needs the least of that gas is taken, whether or not it is the best. For p-type doping it is usually the worst. The limit depends on how stable solid Li₅IO₆ really is, for which only a predicted structure was used.", "In that growth, with the Fermi level at the valence-band top, the formation energies, in the order in which the donors would pin it, are −3.53 eV for Sc on Li (2+), −1.55 eV for interstitial Li (+), −4.86 eV for I on Sc (4+), −3.28 eV for I on Sc (3+, spin 1/2), −4.05 eV for I on Li (4+), −2.99 eV for interstitial Sc (3+), −1.86 eV for the O vacancy (2+), −2.60 eV for Li on O (3+), −3.33 eV for the IO₆ vacancy (5+), −3.31 eV for Sc on O (5+), −2.55 eV for Sc on O (4+, spin 1/2), −3.50 eV for interstitial I (6+, spin 1/2), −2.82 eV for I on O (5+), −1.12 eV for Li on O (2+, spin 1/2), −3.39 eV for interstitial I (7+), −1.13 eV for I on O (4+, spin 1/2), −0.80 eV for Sc on O (3+), −0.19 eV for interstitial Sc (2+, spin 1/2), −0.03 eV for I on O (3+), 0.10 eV for the O vacancy (+, spin 1/2), 0.81 eV for O on Li (3+), 2.17 eV for O on Sc (4+, spin 1/2), 0.57 eV for Li on O (+), 1.50 eV for Sc on O (2+, spin 1/2), 2.65 eV for O on Sc (3+, spin 1), 1.93 eV for O on Li (2+, spin 1/2), 2.26 eV for I on O (2+, spin 1/2), 3.68 eV for O on I (3+), 3.38 eV for O on Sc (2+, spin 1/2), 1.78 eV for O on Li (+), 4.25 eV for O on I (2+, spin 1/2), 3.45 eV for Sc on O (+), 3.98 eV for I on O (+), 4.28 eV for O on Sc (+, spin 1) and 6.83 eV for O on I (+). Where a defect costs more at a greater charge, by these energies it never takes that charge with the Fermi level in the gap. For a lower form of Sc on O (+), a lower form of Sc on O (3+), a lower form of Sc on O (5+), a lower form of I on O (3+), a lower form of I on O (5+) and I on O (7+) there is only a rough estimate from PBEsol, by which each would pin the Fermi level later. Sc on Li (2+) has 6 O at 2.04 to 2.20 Å, where Li had 6 O at 1.98 to 2.28 Å.", "n-type limit: 1.58 eV, counted from the conduction-band bottom into the gap. With the Fermi level there, Li on Sc (2−) costs nothing. This is in the same growth. The limit depends on how stable solid Li₅IO₆ really is, for which only a predicted structure was used.", "In that growth, with the Fermi level at the conduction-band bottom, the formation energies, in the order in which the acceptors would pin it, are −3.15 eV for Li on Sc (2−), −1.55 eV for the Li vacancy (−), −4.33 eV for the Sc vacancy (3−), −2.70 eV for Sc on I (4−), −1.30 eV for O on Sc (3−), −1.45 eV for O on Sc (4−, spin 1/2), −2.03 eV for Li on I (6−), −1.60 eV for O on Sc (5−), −0.60 eV for Sc on I (3−, spin 1/2), −1.32 eV for the I vacancy (7−), −0.55 eV for Li on I (5−, spin 1/2), −0.32 eV for the I vacancy (6−, spin 1/2), −0.15 eV for O on Li (3−), 0.18 eV for O on Sc (2−, spin 1/2), 0.39 eV for interstitial O (2−), 0.70 eV for O on Li (2−, spin 1/2), 2.01 eV for O on I (5−), 2.55 eV for O on I (4−, spin 1/2), 1.02 eV for Li on Sc (−, spin 1/2), 1.25 eV for O on Li (−), 4.07 eV for O on I (3−), 5.12 eV for I on O (3−), 2.08 eV for interstitial O (−, spin 1/2), 2.85 eV for O on Sc (−), 3.00 eV for Li on O (−), 6.06 eV for I on O (2−, spin 1/2), 6.28 eV for O on I (2−, spin 1/2), 6.59 eV for I on O (−) and 8.31 eV for O on I (−, spin 1). For Sc on O (−) and a lower form of I on O (−) there is only a rough estimate from PBEsol, by which each would pin the Fermi level later. Li on Sc (2−) has 6 O at 2.01 to 2.28 Å, where Sc had 6 O at 2.06 to 2.15 Å.", "HSE06 often falls short in a gap this wide. DD-RSH-CAM, a hybrid whose exact exchange follows the crystal's screening in r²SCAN, puts the band edges 6.5 eV apart, by our DFT code and without spin–orbit coupling. In oxides that is often 0.5 eV or more too wide. With its edges in place of HSE06's, the same defects would give a p-type limit of 2.92 eV and an n-type limit of 2.28 eV. In our tests on four oxides and nitrides, published n-type limits lay within about 0.2 eV of DD-RSH-CAM's, and three p-type ones between the two hybrids'.", "I on Li (6+) and I on Li (5+) are left out, since each doesn't hold that charge here, and takes electrons from the valence band or from distant atoms. O on I (7−), O on I (6−), Li on O (3−), Li on O (2−), Sc on O (3−) and Sc on O (2−) are left out, since each doesn't hold that charge here, and gives electrons to the conduction band or to distant atoms. Sc on Li (+), I on Li (3+) and interstitial O (3−) are left out, since each gave no energy, so a limit may in truth lie deeper in the gap. Whether a defect holds a charge was tested only in PBEsol or r²SCAN, so a state that is left out might be held with the Fermi level between r²SCAN's band edge and HSE06's. One of the runs for each of O on Li (3−), O on Sc (2−, spin 1/2), O on I (5−), Sc on O (−) and Sc on O (3−) gave no usable energy, so a cheaper form may have been missed. A hole or an electron in a wide orbital that is made of a band's own states is taken to move with that band's edge from r²SCAN to HSE06. The formation energies above include that change, which is 0.84 eV for O on Li (2+, spin 1/2) and 0.84 eV for Li on Sc (−, spin 1/2)."]}, "run_times": {"this_property": ["Our DFT code, r²SCAN single point (10 atoms, 98 k-points): 10 s on 4 vCPUs (Intel Xeon).", "Our DFT code, HSE06 single point with band energies (10 atoms, 4×4×4 k-mesh, bands at 1 k-point): 15 s on 16 vCPUs (Intel Xeon).", "Our DFT code, r²SCAN single point with band energies (10 atoms, 6×6×6 k-mesh, bands at 4 k-points): 16 s on 4 vCPUs (Intel Xeon).", "Our DFT code, r²SCAN DFPT Γ-point phonons, permittivity and Born charges with their ground state (10 atoms, 98 k-points, further k-points of its own for the field's response): 22 s on 16 vCPUs (Intel Xeon).", "pydefect, finite-size charge corrections, 235 runs: 1 to 3 s each on 4 vCPUs, summing to 8.3 min.", "Our DFT code, r²SCAN DFPT permittivity and Born charges with their ground state (10 atoms, 98 k-points, further k-points of its own for the field's response): 5 s on 16 vCPUs (AMD EPYC).", "Our DFT code, RPA@r²SCAN dielectric matrix at one q-point with its ground state (10 atoms, 9 k-points, 934 empty bands, 150 eV screening cutoff): 12 s on 16 vCPUs (Intel Xeon).", "Our DFT code, DD-RSH-CAM single point (10 atoms, 4×4×4 k-mesh): 22 s on 16 vCPUs (Intel Xeon).", "Our DFT code, DD-RSH-CAM's screened stand-in single point with band energies (10 atoms, 4×4×4 k-mesh, bands at 1 k-point): 14 s on 16 vCPUs (AMD EPYC).", "Its runs, timed or not, include those on the perfect crystal, and any on an element, but not those behind its hull of competing phases."]}}